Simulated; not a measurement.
{"formula": "CaSeO3", "space_group": "P2_1/m", "property": "Bader charges", "method": {"name": "r²SCAN, with Bader's analysis of the density", "program": "our DFT code", "known_error": "In our tests on over 100 crystals, our DFT code's and VASP's mean charges of an element differed by 0.01 e in the median, and by about 0.3 e at most, in perchlorates, where our DFT code's match a calculation with all the electrons."}, "notes": ["A Bader charge is not an oxidation state: in a salt it's usually smaller, and in an alloy it also counts how the atoms share the space.", "Our own script averages the atoms' charges, and gives any maximum of the density on a bond between two like atoms of a non-metal or metalloid to those atoms.", "The remaining notes are on the crystal's structure and ground state.", "The gap in r²SCAN is typically 20 to 30% too narrow, by our tests."], "caution": "The crystal's structure or ground state is in some doubt; see the notes after the results.", "values": {"mean_charges_e": {"Ca": 1.68, "Se": 2.01, "O": -1.23}, "mean_basin_volumes_Å3": {"Ca": 12.4, "Se": 12.7, "O": 14.6}}, "structure": {"cell": {"a": 4.283, "b": 5.368, "c": 6.437, "beta": 111.17}, "sites": [["Ca", "2e", 0.1584, 0.25, 0.3118], ["Se", "2e", 0.4135, 0.25, 0.8482], ["O", "2e", 0.0588, 0.25, 0.9069], ["O", "4f", 0.3422, 0.0066, 0.6656]], "relaxed_in": "r²SCAN", "starting_structure": "a calculated one from the Alexandria database"}, "ground_state": {"method": "r²SCAN", "program": "our DFT code", "energy_above_hull_meV_per_atom": 47, "magnetic_order": "none"}, "notes_on_the_results": {"notes": ["The remaining notes are on the crystal's structure and ground state.", "The crystal lies 47 meV per atom above another structure of this formula, one from the Materials Project in space group P2_1/c."]}, "run_times": {"this_property": ["Our DFT code, r²SCAN single point with Bader charges (10 atoms, 270 k-points): 15 s on 4 vCPUs (AMD EPYC)."]}}